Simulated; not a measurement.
{"film": "amorphous In–Ga oxide (In:Ga = 1:2)", "defect": "an added O₂ molecule", "series": "O₂ molecules in amorphous In–Ga oxide (In:Ga = 1:2), from site to site", "method": "Plane-wave PAW DFT in our DFT code, at the one k-point (¼, ¼, ¼) and at the film's own fixed lattice. r²SCAN found the structures, with the middle of a smooth cutoff at 330 eV in the searches and then at 540 eV. HSE06, DD-PBE0 and HISS are single points at those structures, at 510 eV. DD-PBE0 has 1/ε∞ = 0.284 of exact exchange, by the film's calculated ε∞, and HISS is a double range-separated hybrid. An even number of electrons was relaxed without spin, and then tested for a lower magnetic state in r²SCAN, but not in the hybrids. \"HSE06, relaxed\" is no single point, but has each structure converged again in HSE06. At each charge DFT relaxed starting structures about the site. Where a first round of those gave a form of the wanted sort, with an even number of electrons, a learned potential proposed more. The lowest form of that sort was taken, which needn't be the lowest in the cell. Where hops were searched, it then settled, step by step, into any lower minimum that it reaches with its charge kept, either over less than 0.2 eV or, if that minimum is no hop away, by a way no higher than its lowest hop. The film wasn't annealed about it. The two added O stay bonded: as a molecule at 0, a superoxide at −1 and a peroxide at −2. Unlike other even forms, the molecule was relaxed with spin, as a triplet, and has to keep at least 1.4 of its spin of 2 on its own atoms. Two separate added O may lie lower, and so may the charge −4, as two oxide ions. The first starts lay within about 3.5 Å of the chosen O, and were followed wherever they relaxed to. No dispersion correction was added, which would lower a molecule's energy in the film. Its turning and rattling are treated as harmonic vibrations, which is crude in a wide void. A formation energy has the Fermi level at the same method's conduction edge, counts O from ½O₂ at rest, and has Kumagai and Oba's correction for a charge's images. A level (q/q′) is the Fermi level at which those charges' lowest forms tie. Unless they say otherwise, levels are counted from the same method's conduction edge in the perfect cell, with its atoms at rest, so a positive one is in the band. The valence edge is that cell's highest filled level, and a level under it means that the holes would rather be in the band. Two charges' forms may lie at different places, and what is calculated from both then includes the energy of that move. The edges are from a 2×2×2 mesh through Γ. Electrons that spread over more than a quarter of the atoms are the band's, and give no value. Atoms' charges and spins, lengths and harmonic wavenumbers are r²SCAN's, the last with all but the defect's own atoms held. A free energy adds the ideal gases, those atoms' modes and an O₂'s spin states, less the chosen O's three modes for each O of the film that those atoms include or replace, and no other change in the film's vibrations or edges. To see whether the glass itself had relaxed, each of r²SCAN's forms was undone and relaxed, which can miss a gain. A form one hop away wasn't, and may include one. It's the end of a hop that was recorded, and others may end lower. In, Ga and Zn count as bonded to O, F or N within 2.65, 2.35 and 2.5 Å, and to Cl within 0.35 more. Two anions are bonded within 2.1 Å, or 2.3 with Cl. A metal's count of O leaves out an added O₂. Its bond to O is broken or made if it passes that length by 0.15 Å on both sides. Coordinates are in Å from the middle of the defect's anions, or from the O that has most of a lone hole, as are a form's distances to the chosen site and to other forms. The film's change leaves out any atom that is added or taken out, with its bonds.", "film's_making": "The film is modelled by 8 cubic, periodic and stoichiometric cells of 180 atoms, with no surface and no hydrogen of their own. A learned potential cooled each from a melt, at 10 K/ps from 1,900 to 700 K, at no pressure. r²SCAN relaxed the cells to zero pressure, though a cube keeps a shear stress of about 1 GPa, and aged them: it put a vacancy (neutral, and +2) or a proton at each O, or a hydride beside each metal atom, relaxed, undid that and relaxed again, and kept any form that was over 0.04 eV lower with no O–O or metal–metal bond. A wider search can still find lower ones. A sputtered or ALD film isn't made so, and its structure may differ.", "known_errors": "At 30 sites of ten such defects in three compositions, r²SCAN's search was repeated with up to twice the starts and other random shakes. Of their 55 forms, 51 kept their energy within 0.05 eV. The other four differed by 0.3 to 0.5 eV (20 to 35% of r²SCAN's mean gap), two each way, so a search can miss a lower form. In cells four times as large, relaxed again in r²SCAN at the lower cutoff and with no new search, 55 formation energies moved by 0.13 eV, and 39 levels by 0.12 (root mean squares; both about 9% of that gap). Those of charged added O, of two holes and of two trapped electrons moved by up to 0.5. At the same structures, 16 r²SCAN levels differed in VASP by 0.04 eV, and 47 formation energies by 0.08 (root mean squares; 3 and 6% of that gap). From each method's conduction edge, 27 two-electron levels of added O, and of N, F or Cl in an O's place, lay on average 0.60 eV higher in r²SCAN than in the RPA with G₀W₀'s edge, and 0.42 higher in HSE06 (20 and 14% of G₀W₀'s gap). DD-PBE0's and HISS's differed from the RPA's by 2 and 4% of it (root mean squares).", "lab_check": "No energy or level of this defect in an amorphous film was compared with a measurement, so those and their trends with composition are unchecked. We found no sound measured energy of a peroxide of In, Ga or Zn. In crystals, the enthalpies of making Li₂O₂, SrO₂ and BaO₂ from their metals' oxides and O₂ were compared with measured ones, at 298 K and with r²SCAN's harmonic modes. HSE06's were too high by 0.29 eV for each added O (a root mean square; 49% of their size), which misses our bar of 0.2 eV, DD-PBE0's by 49%, HISS's by 41% and r²SCAN's by 27%. HSE06's changes between metals were off by 17% of the measured changes, within our bar of 50%. HSE06's gap of amorphous InGaZnO₄ is 21% under measured ones, and DD-PBE0's and HISS's are 8 to 9% over.", "cell": {"atoms": "In24 Ga48 O108", "side_Å": 13.1, "film's_density_g/cm³": 5.82}, "site": "cell 2, site 134, an O that was chosen beside its cell's widest void", "cell's_gap_eV": {"r²SCAN": 1.99, "HSE06": 3.05, "DD-PBE0": 4.08, "HISS": 4.0, "HSE06, relaxed": 3.09}, "calculated_static_permittivity_in_the_correction": 12.8, "charges": [{"charge": "0", "starting_structures": "28", "it_is": "a triplet O₂ molecule", "bonds": ["O–O at 1.208 Å"], "its_anions": [{"atom": "O", "its_metals_(and_how_many_O_each_has)": "In at 2.61 Å (5 O)", "Bader_charge_e": -0.07, "spin": 0.9}, {"atom": "O", "its_metals_(and_how_many_O_each_has)": "none", "Bader_charge_e": -0.03, "spin": 0.92}], "from_the_chosen_site_Å": 2.58, "film's_change": {"furthest_move": "O by 0.17 Å"}, "atoms_within_3.5_Å_xyz": "O 0.28 0.01 -0.54; O -0.28 -0.01 0.54; O 0.69 -2.42 0.22; O 0.12 2.55 -0.71; Ga -1.07 -2.31 0.76; O 1.64 1.19 1.81; O -2.35 1.17 -0.79; O -2.16 -1.80 -0.72; In -0.88 1.54 -2.31; O -1.13 2.29 1.82; O 2.43 -1.02 -1.75; Ga -2.01 2.65 0.29; O -2.05 -1.67 2.16; In 1.62 2.94 0.75; Ga -3.28 -0.36 -1.03; In 1.20 -2.65 -1.89", "its_own_atoms'_wavenumbers_cm⁻¹": [1551, 284, 248, 190, 154, 94], "formation_energy_eV": {"r²SCAN": 0.59, "HSE06": 0.99, "DD-PBE0": 0.96, "HISS": 0.86, "HSE06, relaxed": 0.98}, "to_add_for_a_free_energy_eV": {"against": "0.2 bar of O₂", "100 °C": 0.66, "250 °C": 0.91}}, {"charge": "−1", "starting_structures": "14", "it_is": "a superoxide ion", "bonds": ["O–O at 1.324 Å"], "its_anions": [{"atom": "O", "its_metals_(and_how_many_O_each_has)": "In at 2.22 Å (5 O)", "Bader_charge_e": -0.42, "spin": 0.43}, {"atom": "O", "its_metals_(and_how_many_O_each_has)": "Ga at 2.06 Å (4 O)", "Bader_charge_e": -0.34, "spin": 0.5}], "from_the_chosen_site_Å": 2.73, "film's_change": {"furthest_move": "O by 0.42 Å"}, "its_own_atoms'_wavenumbers_cm⁻¹": [1186, 487, 364, 262, 223, 181], "highest_filled_Kohn–Sham_level,_where_it's_over_the_valence_edge_and_lies_at_the_defect,_from_the_conduction_edge_eV": {"r²SCAN": -0.89, "HSE06": -2.08, "DD-PBE0": -3.14, "HISS": -3.15, "HSE06, relaxed": -2.0}, "formation_energy_eV": {"r²SCAN": 0.03, "HSE06": 0.21, "DD-PBE0": -0.26, "HISS": -0.37, "HSE06, relaxed": 0.19}, "of_which_the_images'_correction_in_r²SCAN_eV": 0.09, "to_add_for_a_free_energy_eV": {"against": "0.2 bar of O₂", "100 °C": 0.73}}, {"charge": "−2", "starting_structures": "40", "it_is": "a peroxide ion", "bonds": ["O–O at 1.479 Å"], "its_anions": [{"atom": "O", "its_metals_(and_how_many_O_each_has)": "Ga at 1.98 Å (4 O), In at 2.19 Å (5 O)", "Bader_charge_e": -0.71}, {"atom": "O", "its_metals_(and_how_many_O_each_has)": "In at 2.19 Å (5 O), In at 2.20 Å (4 O)", "Bader_charge_e": -0.68}], "from_the_chosen_site_Å": 2.26, "film's_change": {"furthest_move": "In by 0.88 Å", "move_over_0.5_Å": "2 In and 2 O", "bonds_broken": "2 In–O", "bonds_made": "1 In–O"}, "its_own_atoms'_wavenumbers_cm⁻¹": [869, 578, 489, 324, 295, 253], "highest_filled_Kohn–Sham_level,_where_it's_over_the_valence_edge_and_lies_at_the_defect,_from_the_conduction_edge_eV": {"r²SCAN": -0.94, "HSE06": -2.08, "DD-PBE0": -3.14, "HISS": -3.11, "HSE06, relaxed": -2.03}, "formation_energy_eV": {"r²SCAN": -0.3, "HSE06": -0.38, "DD-PBE0": -1.3, "HISS": -1.51, "HSE06, relaxed": -0.43}, "of_which_the_images'_correction_in_r²SCAN_eV": 0.4, "to_add_for_a_free_energy_eV": {"against": "0.2 bar of O₂", "100 °C": 0.78}}], "between_the_charges'_forms_in_r²SCAN_Å": {"0 and −1": 0.5, "0 and −2": 1.5, "−1 and −2": 1.6}, "levels_from_the_conduction_edge_eV": {"(0/−2)": {"r²SCAN": -0.44, "HSE06": -0.68, "DD-PBE0": -1.13, "HISS": -1.19, "HSE06, relaxed": -0.71}, "(0/−1)": {"r²SCAN": -0.56, "HSE06": -0.78, "DD-PBE0": -1.21, "HISS": -1.23, "HSE06, relaxed": -0.79}, "(−1/−2)": {"r²SCAN": -0.33, "HSE06": -0.59, "DD-PBE0": -1.05, "HISS": -1.15, "HSE06, relaxed": -0.62}}, "correlation_energy_U,_the_second_electron's_level_less_the_first's_eV": {"r²SCAN": 0.23, "HSE06": 0.19, "DD-PBE0": 0.17, "HISS": 0.08, "HSE06, relaxed": 0.17}, "stablest_of_these_charges_at_the_conduction_edge,_before_any_hop": {"r²SCAN": "−2", "HSE06": "−2", "DD-PBE0": "−2", "HISS": "−2", "HSE06, relaxed": "−2"}, "those_methods_agree_on_it": true, "note_on_the_runs": "A run of rough relaxations has up to four, with the time of all and the steps of the longest.", "run_times": ["rough r²SCAN relaxations of a search, in our DFT code, 8 runs (180 to 182 atoms): 43 to 1,978 s each on 8 vCPUs (AMD EPYC, AMD EPYC 9755, Intel Xeon).", "rough r²SCAN relaxations of a search, in our DFT code, 28 runs (180 to 182 atoms): 140 to 2,998 s each on 4 vCPUs (AMD EPYC, Intel Xeon).", "relaxations with a learned potential, and not DFT, 2 runs (182 atoms): 5 to 7 s each on one shared H100.", "r²SCAN relaxation and single point, in our DFT code (182 atoms): 732 s on 16 vCPUs (Intel Xeon).", "single points in HSE06, DD-PBE0, HISS, with the search for lower states, in our DFT code, 4 runs (180 to 182 atoms): 39 to 285 s each on one H100.", "HSE06 relaxation and single point, in our DFT code, 4 runs (180 to 182 atoms): 22 to 80 s each on one H100.", "r²SCAN force constants by finite differences, in our DFT code, 4 runs (180 to 182 atoms): 276 to 1,661 s each on 8 vCPUs (AMD EPYC, Intel Xeon).", "r²SCAN relaxation and single point, in our DFT code, 3 runs (180 to 182 atoms): 210 to 1,270 s each on 8 vCPUs (AMD EPYC, Intel Xeon).", "the molecule O₂ in each method, in our DFT code (2 atoms): 44 s on one H200.", "single points in r²SCAN, HSE06, DD-PBE0, HISS, with the search for lower states, in our DFT code (180 atoms): 136 s on one H100.", "single points in HSE06, with the search for lower states, in our DFT code (180 atoms): 40 s on one H100."]}